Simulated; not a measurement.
{"formula": "C10H14Cl2N2O2Pd", "space_group": "P-1", "property": "spin–orbit splittings at the band edges", "method": {"name": "r²SCAN with spin–orbit coupling", "program": "dft", "known_error": "In our tests on 11 semiconductors with no atom heavier than tellurium, r²SCAN's split-off energies were typically 5% under the measured ones (in Carrier and Wei, arXiv:cond-mat/0403409), while its gaps are usually too narrow, and its spin splittings have had only one test against measurement (Sakano et al., arXiv:1205.3005)."}, "notes": ["The bands, and so the gap, were made self-consistent with spin–orbit coupling, with no atom moved.", "The crystal has an inversion, which with time reversal keeps every level twofold, so no band's spins are split.", "Coordinates of k are in the reciprocal axes of the conventional cell.", "The remaining notes are on the crystal's structure and ground state.", "In a crystal of molecules, the gap in r²SCAN+rVV10 was typically 35 to 45% narrower than by G₀W₀ in our tests."], "values": {"r²SCAN_gap_without_the_coupling_eV": 2.64, "r²SCAN_gap_with_the_coupling_eV": 2.61, "valence_top_at": "near k = (0.42, −0.46, 0.42)", "conduction_bottom_at": "near k = (0.25, 0.25, −0.5)", "valence_spin_splitting_meV": 0, "valence_spin_splitting_coefficient_α_eV_Å": 0, "conduction_spin_splitting_meV": 0, "conduction_spin_splitting_coefficient_α_eV_Å": 0}, "structure": {"cell": {"a": 5.92, "b": 6.978, "c": 8.735, "alpha": 103.08, "beta": 109.35, "gamma": 103.72}, "sites": [["N", "2i", 0.0709, 0.1387, 0.8369], ["H", "2i", 0.1617, 0.7373, 0.6427], ["H", "2i", 0.3018, 0.6309, 0.5087], ["H", "2i", 0.3367, 0.3509, 0.615], ["H", "2i", 0.3212, 0.6227, 0.0633], ["H", "2i", 0.411, 0.9028, 0.6109], ["H", "2i", 0.4573, 0.7157, 0.9284], ["H", "2i", 0.4196, 0.8917, 0.0909], ["Pd", "1a", 0, 0, 0], ["C", "2i", 0.0489, 0.7798, 0.4008], ["C", "2i", 0.2096, 0.2779, 0.6655], ["C", "2i", 0.2418, 0.7628, 0.5501], ["C", "2i", 0.2782, 0.2245, 0.8171], ["C", "2i", 0.4657, 0.7488, 0.0587], ["O", "2i", 0.1372, 0.8659, 0.2992], ["Cl", "2i", 0.1788, 0.3208, 0.2163]], "relaxed_in": "r²SCAN+rVV10", "starting_structure": "a measured one from the Crystallography Open Database"}, "ground_state": {"method": "r²SCAN+rVV10", "program": "dft", "energy_above_hull_meV_per_atom": 288, "magnetic_order": "none"}, "notes_on_the_results": {"notes": ["Without the coupling, neither edge is a threefold level that lies clear of the other bands, so no split-off energy is given.", "The remaining notes are on the crystal's structure and ground state.", "Its volume ends 8% smaller and its cell's b ends 7% shorter than in the measured structure from which it began. The calculation leaves out thermal and zero-point expansion."]}, "run_times": {"this_property": ["r²SCAN single point, 2 runs (31 atoms): 6 s (36 k-points) and 13 s (144 k-points) on 16 vCPUs (AMD EPYC).", "r²SCAN single point with band energies, 3 runs (31 atoms, 36 k-points): from 7 s (bands at 15 k-points) to 12 s (bands at 151 k-points) on 16 vCPUs (AMD EPYC), summing to 30 s.", "r²SCAN+SOC single point with band energies (31 atoms, 36 k-points, with a search for the band edges over many further k-points): 14 s on 16 vCPUs (AMD EPYC).", "Together these used 17 vCPU-minutes."]}}